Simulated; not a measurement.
{"formula": "AuGe5Se4", "space_group": "I4/mmm", "property": "plasma frequency and Fermi velocity", "method": {"name": "r²SCAN", "program": "The DFT code and BoltzTraP2 26.3.1", "known_error": "In our tests on 28 metals, its plasma frequencies missed the measured ones by 13% in the median and were mostly too high, most of all in the magnets Fe and FeSn, at 1.7 and 2.6 times the measured."}, "notes": ["BoltzTraP2 interpolated the bands from 119 irreducible k-points. The sums over the Fermi surface are at 300 K, without spin–orbit coupling. The plasma frequency is Drude's, unscreened. All electrons are taken to have one mean free path λ, which isn't calculated. Correlations that make electrons heavier are left out."], "structure": {"cell": {"a": 3.918, "c": 27.746}, "sites": [["Au", "2a", 0, 0, 0], ["Ge", "2b", 0, 0, 0.5], ["Ge", "4e", 0, 0, 0.0956], ["Ge", "4e", 0, 0, 0.2999], ["Se", "4e", 0, 0, 0.1989], ["Se", "4e", 0, 0, 0.3982]], "relaxed_in": "r²SCAN", "starting_structure": "a calculated one from the Alexandria database"}, "values": {"plasma_frequency_eV": 4.54, "rms_fermi_velocity_1e5_m_per_s": 9.2, "resistivity_times_mean_free_path_1e-16_ohm_m2": 23.6, "lowest_plasma_frequency_eV": 4.21, "highest_plasma_frequency_eV": 5.13, "resistivity_times_mean_free_path_along_best_axis_1e-16_ohm_m2": 18.4, "resistivity_times_mean_free_path_along_worst_axis_1e-16_ohm_m2": 27.5}, "ground_state": {"method": "r²SCAN", "program": "dft", "energy_above_hull_meV_per_atom": 125, "magnetic_order": "none"}, "notes_on_the_results": {"notes": ["The plasma frequency is 4.21 eV in the ab plane and 5.13 along c, with a root mean square of 4.54. On their own k-mesh, these sums have 0.20 states per eV and atom at the Fermi level.", "The resistivity times λ is 27.5 × 10⁻¹⁶ Ω m² in the ab plane and 18.4 along c, with a harmonic mean of 23.6."]}, "run_times": {"this_property": ["r²SCAN single point with band energies (10 atoms, 200 k-points, bands at 51 k-points): 15 s on 4 vCPUs (AMD EPYC).", "r²SCAN single point with band energies, 2 runs (10 atoms, 200 k-points): 8 s (bands at 119 k-points) and 18 s (bands at 320 k-points) on 16 vCPUs (AMD EPYC).", "BoltzTraP2, band interpolation and Boltzmann transport, 2 runs (10 atoms, 5 bands): 8 s (119 irreducible k-points) and 11 s (51 irreducible k-points) on 4 vCPUs (AMD EPYC).", "Together these used 9.2 vCPU-minutes."]}}